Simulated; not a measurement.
{"formula": "SrCaSi", "space_group": "Pnma", "property": "point defect", "of": {"defect": "interstitial Ca"}, "method": {"name": "r²SCAN supercell at one k-point, searched from several starting structures in PBEsol, corrected for its size, and set against HSE06's band edges", "program": "VASP 6.6.1, with our DFT code for the band edges and the permittivity, and pydefect 0.10.1 for the correction", "known_error": "This sort of defect wasn't checked systematically, but donors' levels deeper than 0.1 eV were 0.4 eV from measured ones on average, and anion vacancies' 0.6 eV; formation energies were 0.5 eV off for Schottky and Frenkel pairs, nearly all in halides, and a like calculation of neutral oxygen vacancies was 0.8 eV off."}, "notes": ["Charges from +2 to −2 were calculated, in a supercell of 48 atoms whose images lie 12.2 Å apart. There, at one mean-value k-point, away from Γ, VASP relaxed twelve defect structures with PBEsol, and then, with r²SCAN, the best at each charge that the defect held. A relaxation stops, often at its first step in the second functional, once it is predicted to gain under 4 meV more in the first or 8 meV in the second, and that gain is counted. One that runs out of steps may have up to 50 meV left. The size correction (after Kumagai and Oba) uses a static permittivity of 23 to 26 by axis.", "Only its likeliest places were calculated, so a lower one may have been missed. Only the nearest neighbours are listed, so longer bonds may be left out."], "caution": "Some of these results are doubtful; see the notes after them.", "values": {"host_band_gap_eV": 0.86, "stable_charges": [2, 1, 0], "transition_levels": [{"charges": "+2/+1", "above_valence_band_eV": 0.83, "below_conduction_band_eV": 0.03, "kind": "shallow donor"}, {"charges": "+1/0", "above_valence_band_eV": 0.85, "below_conduction_band_eV": 0.01, "kind": "shallow donor"}], "formation_energy_with_fermi_level_at_valence_band_top_eV": {"+2": 0.97, "+1": 1.8, "0": 2.65}, "formation_energy_with_fermi_level_in_mid_gap_eV": 1.82, "growth_for_these_energies": {"favours_the_defect": "most", "chemical_potentials_from_elements_at_0_K_eV": {"Ca": 0.0}, "in_equilibrium_with": ["elemental Ca"]}, "opposite_growth": {"chemical_potentials_from_elements_at_0_K_eV": {"Ca": -0.55}, "in_equilibrium_with": ["solid SrSi from the Materials Project"], "adds_to_formation_energy_eV": 0.55}}, "structure": {"cell": {"a": 8.098, "b": 4.933, "c": 9.097}, "sites": [["Sr", "4c", 0.0222, 0.25, 0.1794], ["Ca", "4c", 0.1475, 0.25, 0.5744], ["Si", "4c", 0.2681, 0.25, 0.895]], "relaxed_in": "r²SCAN", "starting_structure": "a measured one from the Crystallography Open Database"}, "ground_state": {"method": "r²SCAN", "program": "our DFT code", "energy_above_hull_meV_per_atom": 0, "magnetic_order": "none"}, "notes_on_the_results": {"notes": ["Aligned by the mean electrostatic potential, HSE06's valence-band top lies 0.15 eV below r²SCAN's, and its conduction-band bottom 0.01 eV above r²SCAN's, whose gap is 0.69 eV with the supercell's settings. Unless it is said below, a deep level stays put while those edges move, so its depth changes by that edge's shift.", "The level (+2/+1) is shallow: no deeper state of its electron was found by a search that began in PBEsol, and a hydrogen-like model with a calculated band mass of 0.28 free-electron masses binds it by roughly 0.026 eV. The level (+1/0) is shallow: no deeper state of its electron was found by a search that began in PBEsol, and a hydrogen-like model with a calculated band mass of 0.28 free-electron masses binds it by under 0.01 eV.", "At a charge of +2, it has 1 Ca at 2.77 Å, 4 Si at 2.86 to 3.18 Å and 3 Sr at 3.04 to 3.15 Å.", "With the Fermi level at the valence-band top, the formation energy is 4.55 eV at a charge of −1 and 5.97 eV at −2. By these runs those charges are never stable, and in a larger cell the defect may not keep them.", "The remaining notes are on the crystal's structure and ground state.", "At its size, the gap in r²SCAN is typically 20 to 40% too narrow, by our tests, and can be under half the real one."]}, "run_times": {"this_property": ["Our DFT code, r²SCAN single point (12 atoms, 45 k-points): 8 s on 4 vCPUs (AMD EPYC).", "Our DFT code, HSE06 single point with band energies (12 atoms, 54 k-points, bands at 3 k-points): 2.5 min on 16 vCPUs (AMD EPYC).", "Our DFT code, r²SCAN single point with band energies (12 atoms, 54 k-points, bands at 4 k-points): 9 s on 4 vCPUs (AMD EPYC).", "Our DFT code, r²SCAN DFPT Γ-point phonons, permittivity and Born charges with their ground state (12 atoms, 108 k-points, 500-point k-mesh for the density and further k-points of its own for the field's response): 2.3 min on 16 vCPUs (AMD EPYC).", "pydefect, finite-size charge corrections, 13 runs: 2 to 3 s each on 4 vCPUs (AMD EPYC), summing to 31 s.", "Its runs, timed or not, include those on the perfect crystal, and any on an element, but not those behind its hull of competing phases."]}}